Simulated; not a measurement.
{"formula": "Ta6O13", "space_group": "C2/m", "property": "optical response and colour of a metal", "method": {"name": "r²SCAN", "program": "dft", "known_error": "In our tests on 21 metals, its reflectance near 633 nm missed the measured one by 4 percentage points in the median, but by 19 to 28 in copper, TiN and AuAl₂, and in an earlier test by 38 in VN."}, "notes": ["The spectrum is that of independent particles, without local fields or spin–orbit coupling. The free electrons' damping isn't calculated, but taken as 0.1 eV. The transitions between bands are smeared by 0.1 eV, and their lifetimes, which would smooth peaks and dips, are left out.", "A reflectance is a flat surface's at normal incidence, and the colour is that of its mirror reflection in daylight. They and ε are means over polarisations. The film is free-standing and has that mean ε, and the sunlight is AM1.5G. The sphere is far smaller than the wavelength, and a value for a range is a mean over photon energy.", "The lowest plasmon is taken as the first energy at which ε₁ rises through zero with an ε₂ under 2, or under 5 if that zero is sharp. The strongest peak of energy loss can lie far higher."], "structure": {"cell": {"a": 12.202, "b": 4.027, "c": 10.54, "beta": 99.92}, "sites": [["Ta", "4i", 0.0951, 0, 0.6262], ["Ta", "4i", 0.1526, 0, 0.9933], ["Ta", "4i", 0.2263, 0, 0.3638], ["O", "2a", 0, 0, 0], ["O", "4i", 0.0725, 0, 0.4204], ["O", "4i", 0.1251, 0, 0.8065], ["O", "4i", 0.1829, 0, 0.1919], ["O", "4i", 0.2632, 0, 0.5896], ["O", "4i", 0.3275, 0, 0.0012], ["O", "4i", 0.401, 0, 0.3804]], "relaxed_in": "r²SCAN", "starting_structure": "a guess, made by putting other elements into another crystal's structure, and relaxing or resizing it with learned potentials"}, "values": {"unscreened_plasma_energy_of_free_electrons_eV": 2.81, "least_unscreened_plasma_energy_over_polarisations_eV": 0.77, "polarisation_of_plasmon_and_onset": "in the direction in which the crystal conducts best", "lowest_plasmon_eV": 2.77, "interband_onset_eV": null, "width_of_clear_window_above_plasmon_eV": 2.02, "reflectance_percent": {"450 nm": 20, "550 nm": 23, "633 nm": 34, "650 nm": 37}, "permittivity_at_633_nm": {"ε1": 0.78, "ε2": 1.9}, "interband_ε2": {"0.5 eV": 14, "0.75 eV": 7.8, "1 eV": 4.7, "1.25 eV": 4.9, "1.5 eV": 5.0, "2 eV": 1.7, "3 eV": 2.1, "5 eV": 2.1}, "colour_CIELAB": {"L*": 56, "a*": 5, "b*": 8, "C*": 10}, "sunlight_absorbed_by_an_opaque_piece_percent": 64, "daylight_through_a_10_nm_film_percent": 82, "width_of_hyperbolic_range_eV": 0.64, "absorption_of_a_small_sphere_in_water_um2_per_um3": {"400 to 700 nm": 22, "700 to 1350 nm": 14}, "mean_interband_ε2_from_800_to_2500_nm": 6.5}, "ground_state": {"method": "r²SCAN", "program": "dft", "energy_above_hull_meV_per_atom": 99, "magnetic_order": "none"}, "notes_on_the_results": {"notes": ["The free electrons' plasma energy is 2.81 eV (4.3 along b, 2.2 along a and 0.8 perpendicular to the ab plane). The plasmon is given for light polarised in the direction in which the crystal conducts best. With the transitions between bands, the lowest plasmon lies at 2.77 eV, where that polarisation's ε₁ rises through zero and ε₂, with the free electrons' part, is 0.87.", "Up to 8 eV, the mean ε₂ of the transitions between bands has local peaks of 3.1 at 2.8 eV and 5.8 at 6.3 eV. For light polarised in the direction in which the crystal conducts best, the ε₂ of the transitions between bands is already over 1 at 0.3 eV, the lowest energy that is looked at, so no onset is given. But it falls under 1 higher up. Counting only energies below 5 eV, it stays there longest from 2.67 eV, and that stretch ends at 4.78 eV. It stays under 1 from the plasmon up to 4.78 eV, which is a clear window of 2.02 eV.", "At 633 nm, by axis, ε is −2.8 + 2.3i along b, −0.48 + 1.4i at 4° from c and 5.6 + 2.0i nearly perpendicular to the bc plane. Depending on the polarisation, the reflectance runs from 18 to 56%, a contrast of 38 points.", "Between 0.5 and 5 eV, a small sphere of it in water absorbs with its most prominent peak at 1.88 eV, where its cross-section for each volume is 43 μm² per μm³ and ε is −3.3 + 2.5i for the polarisation that absorbs most. The sphere's plasmon needs ε₁ near −3.5 and a small ε₂.", "From 1.43 eV to 2.07 eV the crystal is hyperbolic: ε₁ is negative for one polarisation and positive for another, and in both larger in size than ε₂. The loss matters least at 1.46 eV, where ε is −7.4 + 3.6i along b and 4.1 + 2.0i at 8° from a. Its lower end is set by the positive ε₁, and just beyond it ε is 4.1 + 4.7i at 26° from a. Its upper end is set by the negative ε₁, and just beyond it ε is −2.1 + 2.1i along b. The next widest such range is from 0.79 to 1.08 eV."]}, "run_times": {"this_property": ["r²SCAN single point with independent-particle optics (19 atoms, 225 k-points, 110 empty bands): 52 min on 16 vCPUs (AMD EPYC)."]}}